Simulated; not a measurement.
{"formula": "Ac(CN2)Cl", "space_group": "P2_1/m", "property": "relaxed structure and formation energy", "method": {"name": "r²SCAN", "program": "dft", "known_error": "On compounds other than oxides and halides in our tests, it missed measured formation enthalpies by 0.06 eV per atom and volumes by 1.6% on average."}, "notes": ["A learned potential took the relaxation's first steps, and DFT finished it. No distortion of lower symmetry was looked for, except any that an order of spins or orbitals brings, so the crystal may be unstable against one.", "The values with spin–orbit coupling rest on a further run, with no atom moved. All the others leave it out.", "The hull is built from a list of measured and predicted phases of these elements, in the same method. Most of those were relaxed by a learned potential and then loosely by DFT, which in a few left the potential's cell as it was.", "A label such as N1 counts that element's sites, in the structure's order.", "The formation energy is relative to fcc Ac, graphite, N₂ molecules and Cl₂ molecules.", "Our list of phases has no other structure of this formula, so none was compared.", "Actinium has no stable isotope, so this crystal is radioactive.", "The gap in r²SCAN is typically 20 to 30% too narrow, by our tests."], "structure": {"cell": {"a": 5.413, "b": 4.207, "c": 7.769, "beta": 100.56}, "sites": [["Ac", "2e", 0.1812, 0.25, 0.2361], ["C", "2e", 0.3449, 0.25, 0.8591], ["N", "2e", 0.1234, 0.25, 0.8802], ["N", "2e", 0.5633, 0.25, 0.8423], ["Cl", "2e", 0.7434, 0.25, 0.4548]], "relaxed_in": "r²SCAN", "before_relaxation": {"source": "a calculated one, made by putting other elements into a structure from the Materials Project or the Crystallography Open Database and relaxing it with the learned potential PET-OMat", "space_group": "P2_1/m", "cell": {"a": 5.475, "b": 4.194, "c": 7.822, "beta": 100.53}, "sites": [["Ac", "2e", 0.1809, 0.25, 0.2366], ["C", "2e", 0.3438, 0.25, 0.8582], ["N", "2e", 0.1239, 0.25, 0.8811], ["N", "2e", 0.5606, 0.25, 0.8395], ["Cl", "2e", 0.7447, 0.25, 0.4569]]}}, "values": {"formation_energy_eV_per_atom": -1.517, "energy_above_hull_meV_per_atom": 0, "cohesive_energy_eV_per_atom": 5.92, "band_gap_eV": 4.31, "gap_is_direct": false, "least_direct_gap_eV": 4.66, "density_g_per_cm3": 5.78, "volume_Å3_per_atom": 17.39, "magnetic_order": "none", "formation_energy_with_spin_orbit_eV_per_atom": -1.513, "band_gap_with_spin_orbit_eV": 4.31, "least_direct_gap_with_spin_orbit_eV": 4.66, "dimensions_of_bonding": 3, "is_polar": false, "nearest_neighbours_Å": {"C–N": 1.21, "Ac–N": 2.65, "Ac–Cl": 3.16}, "neighbours": {"Ac": "5 N (2 at 2.65 and 3 at 2.72 Å) and 4 Cl (3 at 3.16 and 1 at 3.20 Å)", "C": "2 N at 1.21 and 1.24 Å (179° apart)", "N1": "1 C at 1.24 Å and 3 Ac at 2.72 Å", "N2": "1 C at 1.21 Å and 2 Ac at 2.65 Å", "Cl": "4 Ac (3 at 3.16 and 1 at 3.20 Å)"}, "shortest_distances_of_other_pairs_Å": {"Ac–C": 3.21}, "lowest_mixture_of_other_formulas": [{"formula": "Ac2(CN2)3", "space_group": "C2/m", "share_of_atoms": 0.733, "formation_energy_eV_per_atom": -0.928, "structure_is_by_analogy": true}, {"formula": "AcCl3", "space_group": "P6_3/m", "share_of_atoms": 0.267, "formation_energy_eV_per_atom": -2.89, "structure_is_from": "the Materials Project"}], "energy_above_that_mixture_meV_per_atom": -65}, "notes_on_the_results": {"notes": ["Through its 5 N and 4 Cl, Ac shares faces with 2 Ac, edges with 6 Ac, and corners with 2 Ac. That count leaves out C.", "The relaxed crystal is itself among the listed phases, one built by analogy with a form of LaCN₂Cl.", "No moments survive from a start with parallel spins.", "The band gap is indirect, from the zone-boundary point k = (0.5, 0, −0.5) to Γ. The least direct gap lies at a point near k = (0, 0.2, 0). Here k is in the reciprocal axes of the conventional cell."]}, "run_times": {"relaxation_and_ground_state": ["r²SCAN single point, 3 runs (10 atoms): from 4 s (36 k-points) to 24 s (60 k-points, spin-polarised) on 4 vCPUs, summing to 41 s.", "r²SCAN relaxation (10 atoms, 60 k-points, 9 steps): 33 s on 4 vCPUs (AMD EPYC).", "r²SCAN single point with band energies (10 atoms, 60 k-points, bands at 124 k-points): 7 s on 16 vCPUs (AMD EPYC).", "r²SCAN single point with band energies, 2 runs (10 atoms, 60 k-points): 8 s (bands at 11 k-points) and 19 s (bands at 30 k-points) on 4 vCPUs.", "r²SCAN+SOC single point with band energies (10 atoms, 36 k-points, bands at 15 k-points): 14 s on 16 vCPUs (AMD EPYC).", "Together these used 12 vCPU-minutes."]}}